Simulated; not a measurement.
{"material": "amorphous Tm₀.₉Nb₀.₁O₁.₆ on Ge", "family": "amorphous insulators on silicon, germanium and other cubic channels", "design": {"channel": "Ge", "host": "Tm", "guest": "Nb", "share": 0.1, "nitrogen": 0}, "what": "one cell of amorphous Tm₀.₉Nb₀.₁O₁.₆", "formula": "Nb4Tm34O61", "method": "Quenched from the melt with the learned potential PET-MAD, which also gave the vibrations, and relaxed with its cell in r²SCAN (our DFT code). The gap with vibrations is from one snapshot, so its difference from the gap at rest is noisy. A gap is at Γ. It passes over one filled level for every 20 anions, and up to as many empty ones that are spread over fewer than ten atoms. The optical permittivity is from r²SCAN in VASP.", "check_against_measurements": {"summary": "This method failed its check, against internal photoemission from one group on 12 channels and photoemission from seven groups on silicon. Between channels, a change in the insulator's conduction edge over the channel's valence edge was 0.68 eV off (root mean square), where 0.5 was allowed and predicting no change gives 0.70. A change of insulator was 0.69 eV off for electrons, against 0.64, and 0.87 for holes, against 0.92. Without silica, both were about twice as far off as predicting no change. Against internal photoemission, the conduction edges of insulators other than silica lay 0.5 eV too low on silicon, on average, and 0.5 eV too high on germanium. Barriers for holes were 0.7 eV too high on average, and Al₂O₃'s and HfO₂'s on silicon 0.9 to 2.3 eV too high. Nine of the alloy channels weren't compared, SiGe among them. The channel's gap, which the barrier for electrons subtracts, is unchecked, as are the density, the permittivity and the bonds.", "properties": {}}, "known_limit": "Where our DFT code holds a lanthanide's 4f shell in the core, it uses pslibrary's PAW files with an added f projector. That projector was set by agreement with VASP, so a repeat in VASP isn't wholly independent.", "caveats": ["The learned potential treated Tm as Lu. DFT has Tm with its 4f shell in the core, so the edges leave out any 4f levels.", "By our own rule, a cell is partly crystallised if its cations' strongest Bragg peak is over half a perfect crystal's. Glassy ones have 0.15 to 0.4 of it, and some lie between.", "The hybrid's gaps of these glasses can miss those of real films by about 2 eV either way. Silica's is 9.9 eV against a measured 8.9 (Afanas'ev and Stesmans, 2000)."], "quench_ps": 14.4, "partly_crystallised": false, "density_g_cm3": 8.426, "optical_permittivity_zz": 3.918, "gap_ev": {"r2scan": 4.077, "hse06": 4.832, "dielectric_dependent_pbe0": 5.63, "dielectric_dependent_pbe0_with_vibrations": 5.582}, "cations": {"Nb": {"anions_around": 5.75, "median_bond_angstrom": 1.983}, "Tm": {"anions_around": 6.206, "median_bond_angstrom": 2.246}}, "largest_force_left_ev_angstrom": 0.029, "structure_from_learned_potential": {"lattice_angstrom": [[11.173, 0.0, 0.0], [0.0, 11.173, 0.0], [0.0, 0.0, 11.173]], "sites_fractional": [["O", 0.5842, 0.4011, 0.1258], ["Tm", 0.8054, 0.9916, 0.9918], ["Tm", 0.7233, 0.3882, 0.7661], ["Tm", 0.9961, 0.3935, 0.4283], ["O", 0.1768, 0.4726, 0.376], ["O", 0.3323, 0.6621, 0.5008], ["O", 0.5049, 0.6978, 0.8027], ["Tm", 0.217, 0.5265, 0.561], ["Tm", 0.9333, 0.2999, 0.9724], ["Tm", 0.3866, 0.9797, 0.7779], ["O", 0.7871, 0.5767, 0.8317], ["O", 0.7467, 0.655, 0.0937], ["Tm", 0.4339, 0.527, 0.1855], ["Tm", 0.5475, 0.2756, 0.2791], ["O", 0.1216, 0.5174, 0.741], ["O", 0.4023, 0.3225, 0.9424], ["O", 0.4099, 0.9016, 0.1991], ["O", 0.8895, 0.2064, 0.3839], ["Tm", 0.4638, 0.2796, 0.621], ["O", 0.134, 0.2489, 0.3621], ["Tm", 0.7671, 0.5049, 0.2175], ["Nb", 0.1317, 0.6091, 0.8814], ["O", 0.0346, 0.8684, 0.5462], ["O", 0.577, 0.8775, 0.4093], ["O", 0.0919, 0.2163, 0.8908], ["Tm", 0.686, 0.7887, 0.2677], ["O", 0.3025, 0.9391, 0.423], ["Tm", 0.1906, 0.9768, 0.5896], ["O", 0.567, 0.238, 0.7853], ["Tm", 0.88, 0.7126, 0.957], ["O", 0.0566, 0.1134, 0.5778], ["O", 0.1899, 0.9859, 0.7931], ["Tm", 0.68, 0.8353, 0.5691], ["O", 0.2232, 0.4887, 0.9697], ["O", 0.6107, 0.405, 0.5965], ["O", 0.422, 0.9197, 0.9507], ["O", 0.8559, 0.8668, 0.341], ["Tm", 0.9238, 0.8691, 0.7142], ["O", 0.5646, 0.6796, 0.5685], ["O", 0.923, 0.3766, 0.7982], ["O", 0.0525, 0.353, 0.106], ["Tm", 0.9813, 0.1987, 0.726], ["Tm", 0.6328, 0.6363, 0.9304], ["O", 0.6911, 0.3858, 0.3476], ["O", 0.6896, 0.9126, 0.1235], ["O", 0.1795, 0.8987, 0.1051], ["Nb", 0.2811, 0.3281, 0.3605], ["O", 0.3621, 0.5377, 0.6975], ["O", 0.2903, 0.3871, 0.1917], ["Nb", 0.4235, 0.6936, 0.6575], ["O", 0.0476, 0.6983, 0.2803], ["O", 0.7596, 0.6305, 0.3658], ["Tm", 0.4682, 0.0248, 0.4851], ["O", 0.2614, 0.7072, 0.8808], ["O", 0.3626, 0.105, 0.6259], ["O", 0.0047, 0.7121, 0.8066], ["O", 0.8047, 0.978, 0.5996], ["O", 0.5694, 0.1884, 0.4757], ["O", 0.2925, 0.6611, 0.208], ["Tm", 0.9367, 0.7094, 0.4378], ["O", 0.5788, 0.4577, 0.8827], ["O", 0.4602, 0.6287, 0.0262], ["O", 0.7736, 0.8462, 0.8543], ["O", 0.3726, 0.1772, 0.3283], ["O", 0.0328, 0.5674, 0.5253], ["Tm", 0.5308, 0.9964, 0.078], ["Tm", 0.9355, 0.0209, 0.4543], ["Tm", 0.1171, 0.5401, 0.1955], ["Tm", 0.3275, 0.786, 0.0536], ["O", 0.534, 0.6513, 0.2937], ["Tm", 0.2229, 0.2995, 0.0213], ["Tm", 0.9276, 0.5532, 0.6884], ["O", 0.0641, 0.0156, 0.3011], ["Tm", 0.3847, 0.7676, 0.348], ["O", 0.1837, 0.1367, 0.1107], ["Tm", 0.3969, 0.5136, 0.8842], ["O", 0.9237, 0.1259, 0.0673], ["Tm", 0.6971, 0.0719, 0.7496], ["O", 0.7398, 0.3104, 0.9569], ["O", 0.3417, 0.8417, 0.6574], ["Tm", 0.7455, 0.2767, 0.4997], ["O", 0.0336, 0.6158, 0.025], ["O", 0.9559, 0.8773, 0.0229], ["O", 0.6405, 0.0882, 0.9382], ["O", 0.7888, 0.2162, 0.6769], ["O", 0.4518, 0.4194, 0.3579], ["O", 0.5209, 0.1822, 0.1109], ["Tm", 0.2572, 0.0233, 0.2475], ["O", 0.9098, 0.0482, 0.8236], ["O", 0.3033, 0.3516, 0.5324], ["O", 0.5622, 0.9633, 0.6607], ["Tm", 0.0952, 0.0271, 0.96], ["Tm", 0.5998, 0.5311, 0.4461], ["Nb", 0.5715, 0.2781, 0.9717], ["O", 0.9412, 0.4686, 0.2709], ["Tm", 0.0144, 0.8598, 0.2021], ["O", 0.8368, 0.7243, 0.6101], ["O", 0.8594, 0.4168, 0.5629], ["Tm", 0.0157, 0.1891, 0.2215]]}, "structure_after_r2scan": {"lattice_angstrom": [[11.38, 0.081, 0.075], [0.081, 10.93, -0.111], [0.075, -0.111, 11.239]], "sites_fractional": [["O", 0.5935, 0.4008, 0.1289], ["Tm", 0.8028, 1.0, 0.9978], ["Tm", 0.7231, 0.395, 0.7675], ["Tm", 0.9998, 0.3805, 0.4382], ["O", 0.1728, 0.4652, 0.3761], ["O", 0.3459, 0.653, 0.4943], ["O", 0.502, 0.6958, 0.7987], ["Tm", 0.2209, 0.5277, 0.5596], ["Tm", 0.9371, 0.3122, 0.9703], ["Tm", 0.3882, 0.9778, 0.775], ["O", 0.7906, 0.5781, 0.8393], ["O", 0.7486, 0.6535, 0.0997], ["Tm", 0.4362, 0.5242, 0.1784], ["Tm", 0.5501, 0.2676, 0.2827], ["O", 0.1301, 0.5207, 0.7404], ["O", 0.4087, 0.3298, 0.9454], ["O", 0.3996, 0.9087, 0.1966], ["O", 0.8932, 0.2016, 0.3948], ["Tm", 0.4623, 0.2928, 0.6256], ["O", 0.1489, 0.2294, 0.3474], ["Tm", 0.7705, 0.4908, 0.2178], ["Nb", 0.1381, 0.6144, 0.8822], ["O", 0.0315, 0.8653, 0.5524], ["O", 0.5608, 0.8776, 0.3992], ["O", 0.0892, 0.2179, 0.8887], ["Tm", 0.6836, 0.783, 0.2632], ["O", 0.2923, 0.942, 0.4244], ["Tm", 0.1868, 0.9743, 0.5946], ["O", 0.5674, 0.2437, 0.7837], ["Tm", 0.8816, 0.7085, 0.9653], ["O", 0.0572, 0.1171, 0.5761], ["O", 0.1939, 0.9861, 0.7937], ["Tm", 0.6887, 0.8447, 0.5445], ["O", 0.2294, 0.4933, 0.9669], ["O", 0.6123, 0.41, 0.5958], ["O", 0.4252, 0.9223, 0.9486], ["O", 0.822, 0.8627, 0.381], ["Tm", 0.9143, 0.8647, 0.7194], ["O", 0.5743, 0.6859, 0.5645], ["O", 0.926, 0.3795, 0.7944], ["O", 0.0629, 0.3637, 0.0953], ["Tm", 0.9747, 0.1943, 0.7271], ["Tm", 0.6348, 0.6561, 0.9275], ["O", 0.69, 0.3786, 0.3486], ["O", 0.687, 0.9221, 0.1317], ["O", 0.1794, 0.8982, 0.0986], ["Nb", 0.2853, 0.326, 0.3551], ["O", 0.3758, 0.5267, 0.6877], ["O", 0.2903, 0.3866, 0.188], ["Nb", 0.433, 0.6906, 0.6488], ["O", 0.0263, 0.68, 0.2802], ["O", 0.7584, 0.6209, 0.3628], ["Tm", 0.4593, 0.0307, 0.4841], ["O", 0.266, 0.712, 0.8759], ["O", 0.3634, 0.1115, 0.6325], ["O", 0.004, 0.7122, 0.8122], ["O", 0.8053, 0.9828, 0.6092], ["O", 0.5676, 0.1914, 0.4783], ["O", 0.2909, 0.6624, 0.207], ["Tm", 0.9286, 0.7012, 0.4435], ["O", 0.5832, 0.466, 0.8873], ["O", 0.4644, 0.6372, 0.0261], ["O", 0.7674, 0.8406, 0.8723], ["O", 0.3795, 0.1702, 0.3277], ["O", 0.0345, 0.5632, 0.5291], ["Tm", 0.5267, 0.9999, 0.0803], ["Tm", 0.9358, 0.0163, 0.4566], ["Tm", 0.124, 0.5318, 0.1935], ["Tm", 0.3305, 0.7888, 0.0516], ["O", 0.5337, 0.6493, 0.2889], ["Tm", 0.2265, 0.2977, 0.0144], ["Tm", 0.9335, 0.5514, 0.694], ["O", 0.0482, 0.0075, 0.293], ["Tm", 0.387, 0.7731, 0.3456], ["O", 0.1756, 0.1377, 0.1065], ["Tm", 0.4031, 0.5218, 0.8789], ["O", 0.9194, 0.1415, 0.0667], ["Tm", 0.6854, 0.0757, 0.7495], ["O", 0.7433, 0.312, 0.9524], ["O", 0.3449, 0.8387, 0.6502], ["Tm", 0.7448, 0.2755, 0.5039], ["O", 0.0447, 0.6291, 0.0311], ["O", 0.9506, 0.8824, 0.0299], ["O", 0.6377, 0.0936, 0.9411], ["O", 0.7869, 0.2178, 0.6827], ["O", 0.4508, 0.4171, 0.3521], ["O", 0.5145, 0.1889, 0.1098], ["Tm", 0.2454, 0.0336, 0.2529], ["O", 0.9147, 0.0421, 0.8307], ["O", 0.3016, 0.3484, 0.5262], ["O", 0.5619, 0.9645, 0.6523], ["Tm", 0.0904, 0.0277, 0.9576], ["Tm", 0.5959, 0.5309, 0.4406], ["Nb", 0.5759, 0.2841, 0.9736], ["O", 0.9381, 0.4201, 0.2708], ["Tm", 0.0309, 0.8442, 0.1902], ["O", 0.8323, 0.7213, 0.6145], ["O", 0.86, 0.4163, 0.5654], ["Tm", 0.0077, 0.2028, 0.2207]]}, "run_times": ["r²SCAN and HSE06 on the channel's crystal in our DFT code (8 atoms): 44 s on 16 vCPUs (Intel Xeon).", "melt, quench and vibrations of the glass with PET-MAD, 6 runs (99 atoms): 1,556 to 1,687 s each on 4 vCPUs (AMD EPYC).", "r²SCAN relaxation of the glass in our DFT code, 6 runs (99 atoms): 271 to 730 s each on 16 vCPUs (AMD EPYC, Intel Xeon).", "levels of the glass in our DFT code, once with HSE06 and twice with dielectric-dependent PBE0, 6 runs (99 atoms): 265 to 635 s each on 16 vCPUs (AMD EPYC, Intel Xeon).", "melt and quench of the insulator on the channel with PET-MAD, 10 runs (224 atoms): 965 to 1,758 s each on 16 vCPUs (AMD EPYC).", "r²SCAN relaxation of the stack in our DFT code, 10 runs (224 atoms): 332 to 953 s each on 16 vCPUs (AMD EPYC, Intel Xeon)."]}